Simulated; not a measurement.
{"title": "Diffusion of Hf through Zr, by vacancies", "series": ["Guests in Zr, on the host's site", "Hf in elemental metals, on the host's site"], "method": "Plane-wave PAW DFT in our DFT code, in a neutral periodic cell of the ideal crystal, of fixed size, at 0 K, with no zero-point energy or spin–orbit coupling. The learned potential PET-MAD-S 1.6 proposed starting structures, and gives none of the values. r²SCAN relaxed them with quicker settings: a 2×2×2 k-mesh, a smearing of 0.2 eV, coarser grids, larger cores for a host's late metals, and plane waves that fade out around 390 eV. r²SCAN's energies are single points at those structures, on a 5×5×4 mesh (interpolated from a coarser one) with that cutoff at 390 eV and a search for lower electronic and magnetic states, and are extrapolated from a smearing of 0.1 eV to none. PBEsol, RPBE and optB86b-vdW gave single points on the coarse mesh, with spin only where r²SCAN has moments and with those structures stretched to each one's own lattice, and take r²SCAN's correction for the mesh.", "search": "The potential found 9 forms and tried 37 paths between them. r²SCAN then made 10 relaxations, screened the saddles that could matter by single points, and made 5 climbing-image elastic bands, from bent starts. No saddle's vibrations were calculated. The search allows one vacancy, within 5.8 Å of the guest, and at most one host atom on a wrong site, so it leaves out clusters of vacancies. This is diffusion through the perfect lattice, while in a real film grain boundaries are often much faster.", "definitions": "The migration barrier is the highest saddle of the lowest path found on which the guest can travel without end, over the defect's lowest form. The pair has to travel as a whole, so the vacancy must also get round the guest, or leave it and come back. A binding energy is positive where the two attract. The activation energies are the highest saddle over the lone guest on its site, with and without the cost of making the vacancy, and hold at low temperature while few guests are paired. But where a vacancy costs less than the binding energy, most guests on these sites are paired in equilibrium, so the one with equilibrium vacancies counts from the pair, and equals the migration barrier. Clusters aren't allowed for. A guest that prefers another sort of site has to pay that difference too. A removed host atom joins the host. A relaxation volume is by how much the defect would swell the crystal at a fixed shape (which the bulk modulus also assumes), and directions are on the conventional cell's three axes.", "known_errors": "Against measurements, the main method's activation energies were 7% off on average (0.23 eV, and at worst 32% too low, for Pt in Pt) for self-diffusion in 9 metals, and 6% off on average (0.22 eV, and at worst 17% too high, for Al in Zr) for 14 solutes in Ni, W, Ti and Zr. Differences between guests in one host were off by 0.28 eV, which is 74% of their mean size, and 10 of the 11 over 0.3 eV had the right sign. That misses our mark for the differences. The barrier wasn't checked apart from the other terms. In tests, a final mesh 1.6 times as dense moved 9 barriers by 0.01 eV on average (0.4% of their size, and 0.03 eV at most), and 21 vacancies' formation energies by 0.03 eV on average (1.4% of their size, and 0.13 eV at most). Cells of twice the size moved 14 barriers by 0.09 eV on average (3.0% of their size, and 0.39 eV at most), and 12 vacancies' formation energies by 0.07 eV on average (2.3% of their size, and 0.29 eV at most). VASP in our DFT code's place moved 7 barriers by 0.01 eV on average (0.3% of their size, and 0.02 eV at most), and 4 vacancies' formation energies by 0.01 eV on average (0.3% of their size, and 0.02 eV at most). The search can miss a lower path or form. Of 53 routes that a test searched again, twice as hard and with other potentials, 4 ended with a saddle or a resting form over 0.1 eV lower, and 2 with one that much higher, by up to 23% of the barrier. Binding energies are less sure in proportion. The denser mesh moved 7 of them by 0.03 eV on average (9% of their size, and 0.06 eV at most), and the larger cells moved 10 by 0.04 eV (10%, and 0.14 eV at most).", "host": {"name": "Zr", "structure": "hexagonal close-packed", "space_group": "P6_3/mmc (194)", "r²SCAN lattice constants, Å": [3.245, 3.245, 5.155], "r²SCAN bulk modulus, GPa": 95, "supercell": "96 sites, at least 12.98 Å from their images"}, "values": {"migration barrier, eV": {"r²SCAN": 0.95, "PBEsol": 0.73, "RPBE": 0.85, "optB86b-vdW": 0.75}, "vacancy's formation energy, eV": {"r²SCAN": 2.29, "PBEsol": 2.18, "RPBE": 2.05, "optB86b-vdW": 2.17}, "activation energy with equilibrium vacancies, eV": {"r²SCAN": 3.23, "PBEsol": 2.9, "RPBE": 2.89, "optB86b-vdW": 2.91}, "binding energy of the lowest pair, eV": {"r²SCAN": 0.01, "PBEsol": 0.01, "RPBE": 0.01, "optB86b-vdW": 0.01}, "activation energy at a fixed concentration of vacancies, eV": {"r²SCAN": 0.94, "PBEsol": 0.72, "RPBE": 0.84, "optB86b-vdW": 0.74}, "r²SCAN binding energy of a pair 5.62 Å apart, partly with the quicker settings, eV": 0.0, "the path's highest hop that moves the guest": {"in which": "the guest moves 3.28 Å", "its top over the lowest pair, eV": {"r²SCAN": 0.95, "PBEsol": 0.73, "RPBE": 0.85, "optB86b-vdW": 0.75}}, "directions": "That barrier is for travel within the (0 0 1) plane or any equivalent. A vacancy that goes further than 5.8 Å from the guest wasn't tried, and might open more directions at that barrier.", "migration barrier in all three dimensions (an upper bound), eV": {"r²SCAN": 1.05, "PBEsol": 0.85, "RPBE": 0.93, "optB86b-vdW": 0.86}, "agreement": "r²SCAN, PBEsol, RPBE and optB86b-vdW put the migration barrier from 0.73 to 0.95 eV, a spread of 23% of r²SCAN's value."}, "rates": {"about": "Each is log₁₀ of a rate in s⁻¹, as ν exp(−E/kT) with that functional's energy. ν is 1.5 THz, the frequency in a sine-shaped well of the limiting hop's r²SCAN height, length and mass. That leaves out the entropy and the number of equivalent hops, which can add two or more decades, and an error of 0.1 eV is 0.75 decades at 400 °C.", "one pair's passages over the highest saddle": {"100 °C": {"r²SCAN": -0.7, "PBEsol": 2.3, "RPBE": 0.7, "optB86b-vdW": 2.1}, "400 °C": {"r²SCAN": 5.0, "PBEsol": 6.7, "RPBE": 5.8, "optB86b-vdW": 6.6}, "800 °C": {"r²SCAN": 7.7, "PBEsol": 8.7, "RPBE": 8.2, "optB86b-vdW": 8.6}}, "one guest atom's, with equilibrium vacancies": {"100 °C": {"r²SCAN": -31.4, "PBEsol": -27.0, "RPBE": -26.8, "optB86b-vdW": -27.1}, "400 °C": {"r²SCAN": -12.0, "PBEsol": -9.5, "RPBE": -9.5, "optB86b-vdW": -9.6}, "800 °C": {"r²SCAN": -3.0, "PBEsol": -1.4, "RPBE": -1.4, "optB86b-vdW": -1.5}}}, "the lowest form, in r²SCAN": {"form": "The guest is on a site of Zr, 0.01 Å from its centre. Empty site: Zr (4.5 Å from the guest).", "guest's nearest atoms' distances, Å": {"Zr": [3.15, 3.16, 3.16, 3.17, 3.17, 3.18, 3.22, 3.23, 3.23, 3.23, 3.24, 3.24]}, "guest's moment, μB": 0.0, "relaxation volume, Å³": -11.1, "atoms around the guest (x y z from it, Å)": "Zr 0.00 1.82 2.58; Zr 1.58 -0.91 2.58; Zr 0.01 1.87 -2.55; Zr 1.62 -0.94 -2.56; Zr -1.62 -0.94 -2.56; Zr -1.61 -0.94 2.58; Zr 3.22 -0.01 0.05; Zr 1.61 2.79 0.06; Zr -1.62 2.79 0.01; Zr 1.60 -2.80 0.01; Zr -3.24 -0.01 0.01; Zr -1.63 -2.80 0.00"}, "the highest saddle, in r²SCAN": {"on a hop in which": "the guest moves 3.28 Å", "guest's nearest atoms' distances, Å": {"Zr": [2.8, 3.01, 3.01, 3.22, 3.24, 3.24, 3.37, 3.37]}, "guest's moment, μB": 0.25, "relaxation volume, Å³": -14.4, "atoms around the guest (x y z from it, Å)": "Zr 0.17 2.79 0.00; Zr 0.19 -1.42 -2.65; Zr 0.19 -1.42 2.65; Zr 0.19 -3.22 0.00; Zr -1.39 1.48 2.52; Zr -1.39 1.48 -2.52; Zr 1.73 1.47 2.49; Zr 1.73 1.47 -2.49"}, "path": {"about": "Energies here are r²SCAN's with the quicker settings, over form A, which is the lowest with the final ones. These hops can be repeated without end, and each round advances the guest by 3.24 Å along [1 0 0] on average.", "forms": {"A": {"energy, eV": 0.0, "form": "The guest is on a site of Zr, 0.01 Å from its centre. Empty site: Zr (4.5 Å from the guest)."}, "B": {"energy, eV": 0.05, "form": "The guest is on a site of Zr, 0.02 Å from its centre. Empty site: Zr (3.2 Å from the guest)."}, "C": {"energy, eV": 0.02, "form": "The guest is on a site of Zr, 0.02 Å from its centre. Empty site: Zr (5.6 Å from the guest)."}, "D": {"energy, eV": 0.06, "form": "The guest is on a site of Zr, 0.04 Å from its centre. Empty site: Zr (3.3 Å from the guest)."}}, "hops": [{"from": "A", "to": "B", "in which": "an atom of Zr moves 3.23 Å", "top, eV": 0.67}, {"from": "B", "to": "A", "in which": "an atom of Zr moves 3.23 Å", "top, eV": 0.67}, {"from": "A", "to": "C", "in which": "an atom of Zr moves 3.11 Å", "top, eV": 0.74}, {"from": "C", "to": "D", "in which": "an atom of Zr moves 3.23 Å", "top, eV": 0.69}, {"from": "D", "to": "D", "in which": "the guest moves 3.28 Å", "top, eV": 0.91}, {"from": "D", "to": "C", "in which": "an atom of Zr moves 3.23 Å", "top, eV": 0.69}, {"from": "C", "to": "A", "in which": "an atom of Zr moves 3.11 Å", "top, eV": 0.74}]}, "run_times": ["r²SCAN relaxation of the perfect supercell, in our DFT code (96 atoms): 91 s on 16 vCPUs (AMD EPYC).", "r²SCAN single points at the full cutoff, on the fine mesh with a search for lower electronic states, and on the coarse mesh, in our DFT code, 2 runs (95 to 96 atoms): 557 to 639 s each on 16 vCPUs (AMD EPYC).", "single points in PBEsol, RPBE, optB86b-vdW, in our DFT code, 3 runs (95 to 96 atoms): 136 to 154 s each on 8 vCPUs (AMD EPYC).", "relaxations of a reference crystal or molecule in each functional, in our DFT code, 4 runs (2 atoms): 6 to 14 s each on 8 vCPUs (AMD EPYC).", "a search for forms and paths with the learned potential PET-MAD-S 1.6, which only proposes structures (95 atoms): 306 s on 8 vCPUs (AMD EPYC).", "a stretch of the search for the lowest path, which is many r²SCAN relaxations and elastic bands, in our DFT code (95 atoms): 2,299 s on 16 vCPUs (AMD EPYC).", "r²SCAN single points at the full cutoff, on the fine mesh with a search for lower electronic states, and on the coarse mesh, in our DFT code, 7 runs (95 to 96 atoms): 32 to 58 s each on one H100.", "single points in PBEsol, RPBE, optB86b-vdW, in our DFT code (95 atoms): 88 s on one H100.", "a search for single sites' forms with the learned potential PET-MAD-S 1.6, which only proposes structures, 2 runs (95 to 96 atoms): 68 to 129 s each on 4 vCPUs (AMD EPYC).", "r²SCAN relaxations of one site, in our DFT code, 2 runs (95 to 96 atoms): 82 to 86 s each on 8 vCPUs (AMD EPYC)."]}